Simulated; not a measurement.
{"formula": "CrVMoO7", "space_group": "P-1", "property": "surface energy and band edges", "of": {"face": "(0 1 1)", "termination": "O, with O at 0.15 Å, V at 1.05 Å and O at 1.83 Å beneath it as cut"}, "method": {"name": "r²SCAN+U (U = 1 eV on Cr, 1 eV on V and 2.7 eV on Mo) on a slab, with HSE06 for the band edges that are marked so", "program": "dft", "known_error": "Magnets with a gap are untested, and on ten faces of other crystals ionisation energies were on average 0.8 eV too low in r²SCAN and 0.4 eV off in HSE06, and up to 1.7 and 1.1 too low. No slab in those tests had a U."}, "notes": ["The slab was started in the crystal's magnetic order, and no other was tried at the face.", "The band edges are the crystal's own, and leave out the face's states in the gap.", "The moments are sizes, for each element's outermost atoms, however deep those lie. Each is within a sphere whose radius is about 0.4 of its atom's shortest bond, so a change in that bond at the face changes the value by that alone.", "The cut isn't flat, but goes round some atoms.", "The cut breaks 3.8 Cr–O (1.94 Å) and 3.8 Mo–O (1.86 Å) bonds per nm², for the two new faces together.", "With a U, the d or f electrons at a face may have several states, and no other was sought.", "The slab is bare and stoichiometric. A learned potential (PET-OMat) chose its cut and starting positions, from which r²SCAN+U relaxed it, with its middle held. A reconstruction may have been missed.", "The remaining notes are on the crystal's structure and ground state.", "In our tests on oxides, the gap in r²SCAN with a U missed measured ones by 0.5 eV on average, and was about as often too wide as too narrow.", "r²SCAN+U can choose the wrong magnetic order, or give one to a crystal that really has none."], "caution": "Some of these results are doubtful; see the notes after them.", "values": {"surface_energy_J_per_m2": 0.69, "ionisation_energy_eV": 8.34, "electron_affinity_eV": 5.85, "ionisation_energy_hse06_eV": 9.3, "electron_affinity_hse06_eV": 5.55, "gap_at_face_eV": 2.03, "filled_surface_states_above_valence_top_eV": 0.46, "tensile_surface_stress_averaged_over_directions_N_per_m": 0.1, "outer_atoms_move_out_from_slab_middle_A": {"O": 0.23}, "moment_within_spheres_of_topmost_atoms_μB": {"Cr": 2.27}, "their_moment_within_spheres_in_the_crystal_μB": {"Cr": 2.34}}, "structure": {"cell": {"a": 5.523, "b": 6.608, "c": 7.867, "alpha": 83.85, "beta": 90.49, "gamma": 78.26}, "sites": [["Cr", "2i", 0.1733, 0.3124, 0.0951], ["V", "2i", 0.3112, 0.7605, 0.164], ["Mo", "2i", 0.2874, 0.7898, 0.6091], ["O", "2i", 0.0591, 0.6822, 0.7181], ["O", "2i", 0.108, 0.6235, 0.0745], ["O", "2i", 0.2062, 0.0123, 0.1119], ["O", "2i", 0.2091, 0.0538, 0.5973], ["O", "2i", 0.3366, 0.7034, 0.3926], ["O", "2i", 0.4105, 0.3092, 0.9149], ["O", "2i", 0.437, 0.2911, 0.2649]], "relaxed_in": "r²SCAN+U (U = 1 eV on Cr, 1 eV on V and 2.7 eV on Mo)", "starting_structure": "a measured one from the Crystallography Open Database", "slab": {"atoms": 120, "thickness_A": 15.8, "surface_cell": {"a": 10.46, "b": 11.05, "gamma": 66.9}}}, "ground_state": {"method": "r²SCAN+U", "program": "dft", "energy_above_hull_meV_per_atom": 5, "magnetic_order": "antiferromagnetic"}, "notes_on_the_results": {"notes": ["Relaxing forms new Mo–O bonds of 1.85 Å in place of severed ones.", "It moves O atoms by up to 2.5 Å, so the values are of a face that has rearranged, and may no longer end as it was cut."]}, "run_times": {"this_property": ["The learned potential PET-OMat, first guess at the structure, which DFT may not use (40 atoms): 14 s on 4 vCPUs (AMD EPYC).", "The learned potential PET-OMat, screening and relaxations of candidate slabs, 5 runs: from 8 s (at most 96 atoms) to 18 min (at most 200 atoms, 8 faces) on 16 vCPUs (AMD EPYC), summing to 35 min.", "r²SCAN+U relaxation in a fixed cell, 5 runs (4 k-points, spin-polarised, cell with vacuum): from 95 s (80 atoms, 6 steps) to 5.1 min (120 atoms, 7 steps) on 16 vCPUs, summing to 14 min.", "r²SCAN+U single point, 10 runs (spin-polarised): from 14 s (40 atoms, 20 k-points) to 2.5 min (120 atoms, 9 k-points, cell with vacuum) on 16 vCPUs (AMD EPYC), summing to 11 min.", "r²SCAN+U single point with band energies, 3 runs (spin-polarised): from 14 s (40 atoms, 18 k-points, bands at 1 k-point) to 3.2 min (120 atoms, 4 k-points, bands at 14 k-points, cell with vacuum) on 16 vCPUs (AMD EPYC), summing to 6.3 min.", "HSE06 single point with band energies (40 atoms, 18 k-points, bands at 2 k-points, spin-polarised): 54 s on 32 vCPUs (AMD EPYC).", "HSE06 single point, 2 runs (80 atoms, 4 k-points, spin-polarised, cell with vacuum): 5.1 to 7.3 min each on 16 vCPUs.", "Together these used 22 vCPU-hours.", "These runs were for 3 cuts of its faces together."]}}